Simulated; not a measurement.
{"formula": "Y3AgIn2", "space_group": "P4/mmm", "property": "orbital make-up of the electronic states", "method": {"name": "r²SCAN, with Löwdin's projections of the states", "program": "our DFT code", "known_error": "In our tests on 61 crystals, our DFT code and VASP agreed within 0.05 eV on a centre and 1 point on a share nine times in ten, but another choice of orbitals often changes a share by 10 to 60% of itself, and typically moves a centre by 0.1 eV, or by 0.3 for an early metal's d and 0.7 for a metal's p."}, "notes": ["Our DFT code projects the states on free atoms' orbitals, made orthogonal by Löwdin's method, and our own script averages over energy, so counts and shares are approximate.", "A shell's centre is the mean energy of the middle 80% of its filled states, over all its element's atoms, and its marks are the means around their 10% and 90% points. Its count includes its share of the bonds, so a formally empty shell has one too.", "Energies are from the Fermi level, and states are counted down to −12 eV, or −17 for Y 4d, In 5s and In 5p. A shell may have gaps between its marks, so its centre is a mean and needn't be a level. Weight in a distant band can pull a mark far out, and the centre too.", "Densities of states are of both spins, and are converged to about 5%, except beside narrow peaks and in dips. Those at the Fermi level are averaged over about 0.1 eV, so beside a steep edge they take in its tail.", "The rest of the states lies in shells that aren't named, such as most elements' outer s, or in no orbital, as between the atoms. Most metals' empty p shells aren't projected on, so their neighbours' counts and shares take in part of that weight.", "The d shell of Y is wide enough to take in part of the neighbours' states, so its weight in the filled states and at the Fermi level can be too high.", "These states are calculated without spin–orbit coupling, which would split In 5p."], "values": {"filled_shells": {"Y 4d": {"electrons_per_atom": 2.1, "centre_eV": -1.95, "lower_mark_eV": -5.4, "upper_mark_eV": -0.3}, "Ag 4d": {"electrons_per_atom": 9.7, "centre_eV": -5.23, "lower_mark_eV": -5.5, "upper_mark_eV": -4.8}, "In 5s": {"electrons_per_atom": 1.2, "centre_eV": -5.8, "lower_mark_eV": -7.3, "upper_mark_eV": -3.2}, "In 5p": {"electrons_per_atom": 2.3, "centre_eV": -2.08, "lower_mark_eV": -5.2, "upper_mark_eV": -0.6}}, "states_at_the_fermi_level_per_eV_per_atom": 0.59, "mean_states_per_eV_per_atom_in_ranges_from_the_fermi_level": {"−1.5 to 0 eV": 0.59, "−0.3 to 0 eV": 0.57, "0 to 0.3 eV": 0.68, "0 to 1.5 eV": 0.87}, "shares_at_the_fermi_level_percent": {"Y 4d": 72, "In 5p": 15, "Ag 4d": 2, "In 5s": 2, "the rest": 8}, "states_at_the_fermi_level_per_eV_per_atom_of_its_element": {"Y 4d": 0.85, "Ag 4d": 0.083, "In 5s": 0.041, "In 5p": 0.26}}, "structure": {"cell": {"a": 3.62, "c": 11.757}, "sites": [["Y", "1a", 0, 0, 0], ["Y", "2g", 0, 0, 0.3466], ["Ag", "1d", 0.5, 0.5, 0.5], ["In", "2h", 0.5, 0.5, 0.1751]], "relaxed_in": "r²SCAN", "starting_structure": "a calculated one from the Alexandria database"}, "ground_state": {"method": "r²SCAN", "program": "our DFT code", "energy_above_hull_meV_per_atom": 18, "magnetic_order": "none"}, "notes_on_the_results": {"notes": ["Within 1.5 eV of the Fermi level the density of states, per eV and atom and averaged over about 0.1 eV, is highest (1.20) at +1.45 eV. Within 1.5 eV of the Fermi level it is lowest (0.44) at −1.35 eV."]}, "run_times": {"this_property": ["Our DFT code, r²SCAN single point with density of states (6 atoms, 300 k-points, 1,944-point k-mesh for the density of states): 32 s on 4 vCPUs (AMD EPYC)."]}}